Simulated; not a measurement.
{"formula": "Li3SmTb2S6", "space_group": "C2/m", "property": "refractive index and optical absorption", "method": {"name": "r²SCAN by independent particles, moved to HSE06's gap, without excitons, local fields, phonons or spin–orbit coupling", "program": "our DFT code", "known_error": "We have no test with 4f electrons held in the core, and in our tests on 54 other crystals with direct gaps over 1.2 eV, it missed the refractive index measured below the gap by 3% on average."}, "notes": ["The 4f electrons of Sm and Tb are held in the core, so every transition from or to them is missing, and the real crystal can absorb light below these onsets.", "The onsets share the error of HSE06's gap. In our tests on six semiconductors with 4f electrons in the core, HSE06's gap was narrower than the measured one, mostly an edge of absorption, by 0.35 eV on average and by up to 0.6.", "Coordinates of k are in the reciprocal axes of the conventional cell.", "The remaining notes are on the crystal's structure and ground state.", "Sm and Tb are calculated as trivalent, with their 4f electrons held in the core, so those moments and levels are left out. Their PAW files are pslibrary's, regenerated with an added f projector that was set by agreement with VASP.", "Sm's empty 4f level may really lie below the conduction band, and narrow the gap.", "The gap in r²SCAN is usually too narrow, unless a real 4f level lies inside it."], "values": {"refractive_index_at_long_wavelengths": 2.34, "electronic_permittivity": 5.46, "refractive_index_at_589_nm": 2.46, "refractive_index_at_589_nm_by_polarisation": {"perpendicular to the ab plane": 2.38, "along b": 2.5, "along a": 2.5}, "birefringence_at_long_wavelengths": 0.099, "birefringence_at_589_nm": 0.12, "abbe_number": 14, "onset_of_direct_absorption_at_1_per_μm_eV": 3.72, "onset_above_band_gap_eV": 0.96, "onset_of_direct_absorption_at_10_per_μm_eV": 3.79, "direct_absorption_at_589_nm_per_μm": 0, "efficiency_of_an_ideal_solar_cell_0.5_μm_thick_by_direct_absorption_percent": 0.4}, "structure": {"cell": {"a": 6.84, "b": 11.85, "c": 6.593, "beta": 110.21}, "sites": [["Li", "2a", 0, 0, 0], ["Li", "4g", 0, 0.3308, 0], ["Sm", "2d", 0, 0.5, 0.5], ["Tb", "4h", 0, 0.1665, 0.5], ["S", "4i", 0.246, 0, 0.7519], ["S", "8j", 0.2475, 0.1689, 0.2488]], "relaxed_in": "r²SCAN", "starting_structure": "a calculated one from the Alexandria database"}, "ground_state": {"method": "r²SCAN", "program": "our DFT code", "energy_above_hull_meV_per_atom": 1, "magnetic_order_without_4f_moments": "none"}, "notes_on_the_results": {"notes": ["Every transition is moved up by 0.55 eV, which makes the least direct gap 3.26 eV, as in HSE06. The band gap in HSE06 is 2.76 eV, and without phonons nothing is absorbed between the two.", "The transition across r²SCAN's least direct gap, at the zone-boundary point k = (0.5, 0.5, −0.5), is forbidden or nearly so: its Kane energy 2|p|²/m is under 0.01 eV. The first transition at that point whose mean Kane energy is 1 eV or more lies 0.49 eV higher.", "Direct absorption that is under 1 per μm, but can still matter in a thick piece, begins at the least direct gap of 3.26 eV.", "The polarisations' onsets lie close together: their spread, from where one reaches 1 per μm to where all do, is 0.02 eV.", "Up to 10 eV, the mean ε₂, smoothed by 0.1 eV, has peaks of 9.2 at 4.5 eV and 10 at 7.0 eV.", "Sunlight (AM1.5G) offers 3.4 mA/cm² above the band gap of 2.76 eV, of which a film 500 nm thick on a mirror, with no reflection at its front, absorbs 0.2 by direct transitions. With only the radiative loss of a perfect absorber with that gap, a film's efficiency would be 0.4%. With so indirect a gap a real film also absorbs with a phonon's help, as silicon does, and could be far more efficient."]}, "run_times": {"this_property": ["Our DFT code, HSE06 single point with band energies (12 atoms, 36 k-points, bands at 3 k-points): 1.7 min on 16 vCPUs (Intel Xeon).", "Our DFT code, r²SCAN single point with independent-particle optics (12 atoms, 80 k-points, 103 bands, k·p interpolation between the k-points): 83 s on 4 vCPUs (Intel Xeon).", "Our DFT code, r²SCAN single point with independent-particle optics (12 atoms, 80 k-points, 1 k-point for the optics, 38 empty bands): 25 s on 4 vCPUs (Intel Xeon).", "Together these used 35 vCPU-minutes."]}}